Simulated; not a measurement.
{"formula": "SnS", "space_group": "P6_3mc", "property": "Bader charges", "method": {"name": "r²SCAN+rVV10, with Bader's analysis of the density", "program": "our DFT code", "known_error": "In our tests on over 100 crystals, our DFT code's and VASP's mean charges of an element differed by 0.01 e in the median, and by about 0.3 e at most, in perchlorates, where our DFT code's match a calculation with all the electrons."}, "notes": ["A Bader charge is not an oxidation state: in a salt it's usually smaller, and in an alloy it also counts how the atoms share the space.", "Our own script averages the atoms' charges, and gives any maximum of the density on a bond between two like atoms of a non-metal or metalloid to those atoms.", "Electrons between the atoms, as in an electride, count as an atom's unless the density has a maximum there.", "The values leave out spin–orbit coupling."], "caution": "The crystal's structure or ground state is in some doubt; see the notes after the results.", "values": {"mean_charges_e": {"Sn": 0.97, "S": -0.97}, "mean_basin_volumes_Å3": {"Sn": 25.9, "S": 28.4}}, "structure": {"cell": {"a": 3.797, "c": 8.699}, "sites": [["Sn", "2a", 0, 0, 0], ["S", "2b", "1/3", "2/3", 0.1675]], "relaxed_in": "r²SCAN+rVV10", "starting_structure": "a calculated one from the Alexandria database"}, "ground_state": {"method": "r²SCAN+rVV10", "program": "our DFT code", "energy_above_hull_meV_per_atom": 108, "magnetic_order": "none"}, "notes_on_the_results": {"notes": ["The remaining notes are on the crystal's structure and ground state.", "The crystal lies 108 meV per atom above another structure of this formula, a measured one (COD 8104281) in space group Pnma.", "The ground state's bands, in r²SCAN+rVV10, touch or overlap only slightly, and that functional can close a real gap."]}, "run_times": {"this_property": ["Our DFT code, r²SCAN+rVV10 single point with Bader charges (4 atoms, 2,400 k-points): 23 s on 4 vCPUs (Intel Xeon)."]}}